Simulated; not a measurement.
{"material": "Yb₃Si₅ on AlGaN₂(0001)", "family": "contacts to nitride semiconductors", "design": {"semiconductor": "AlGaN2", "face": "(0001)", "contact": "Yb3Si5"}, "name": "Yb₃Si₅ on AlGaN₂(0001)", "semiconductor": "AlGaN2", "semiconductor_face": "(0001)", "contact": "Yb3Si5", "contact_structure": "AlB₂ type with ordered vacancies", "contact_space_group": "P-62m", "spin": "none, so any magnetic order is left out", "terminating_element": null, "segregated_element": null, "method": "Periodic cells of alternating semiconductor and contact, each with two interfaces and its own orientation of the contact, which takes the strain. The learned potential PET-MAD chose each cell's endings and arrangement. Our DFT code then relaxed all but the semiconductor's middle in r²SCAN (PAW, 480 eV). A barrier joins r²SCAN's Fermi level to the bulk's HSE06 band edges through the electrostatic potential in that middle, with spin–orbit coupling in the valence edge. It is the named face's, and the interface energy is the mean of that face's and the opposite one's. The interface energy is against the bulk semiconductor and the strained contact, whose strain energy is the learned potential's, at the chemical potentials given, which are in the middle of any range that is left free, and against the pure element for any added atoms. That with no reservoir has each cell at the potentials that favour it least, of those that the two crystals allow with the difference between the two mixed elements held as given. A relaxation has settled once its forces are under 0.12 eV/Å and the next step promises under 0.03 eV, or once they are under 0.35 eV/Å and two steps have gained under 0.03 eV.", "check_against_measurements": {"summary": "This method failed its comparison with measurements on such contacts. Against published electron barriers of 13 contacts on GaN and AlN, it was 1.16 eV off (root mean square), though studies of n-type and p-type layers differ by more than that among themselves. Within one study, the difference between two contacts was 1.00 eV off, which is worse than the 0.42 eV of predicting none. AlGaN₂, BN, most compounds and interface energies are unchecked. That comparison came before the search was made to favour stoichiometric faces, and a rerun of most of its cases was still worse than predicting none. The calculated gaps of GaN and AlN are 3.15 and 5.61 eV, against a measured 3.43 (Liu et al., MRS Proceedings) and 6.02 (Physical Review B 82, 075208, 2010). So these values are this method's, and aren't known to be a real contact's.", "properties": {}}, "notes": ["with one cell, the barrier is that of the arrangement found, and another search could give a different one", "across this face the ordered alloy is a stack of pure planes, and each face is tried with only three of its four endings, so which parent compound's layer the contact meets, and a surplus of up to a plane, needn't be a preference", "on this polar face the barrier is rough, as the potential's slope in the semiconductor's middle is followed in a straight line to the face", "every interface is clean and at 0 K; the search lets the outer 3 to 4 Å of each crystal mix, which for a reactive metal can take up most or all of the contact, as that may be only 11 Å thick", "the search is short and can miss the lowest arrangement, and the barriers have no image lowering or band bending", "the k-mesh is shifted to leave out the zone's centre, so states at a band's very edge aren't sampled; a negative barrier means that the Fermi level lies in the band, and its size is rough", "VASP supplied the band edges' small steps from the k-mesh to the true extrema, and the spin–orbit shift", "the two mixed elements' chemical potentials differ as the energies of formation of AlN and GaN do, or as nearly as the contact allows", "in choosing the cells, any more or less N than a stoichiometric face has was priced at whichever end of the semiconductor's range of chemical potentials favours it least", "AlGaN₂ is an ordered crystal, which stands for the alloy with equal parts", "the search could add or remove outer atoms, so the element that meets the contact needn't be the one that usually ends this face"], "caution": "Some of these results are doubtful; see the notes after them.", "electron_barrier_eV": 1.67, "hole_barrier_eV": 2.52, "hse06_band_gap_eV": 4.18, "interface_energy_J_per_m2": 0.16, "interface_energy_with_no_reservoir_J_per_m2": 1.09, "values_are": "means over the cells", "cells_without_a_result": 0, "barrier_standard_error_eV": 0.27, "barrier_standard_error_is": "from the 0.27 eV by which such a contact's cells usually scatter", "chemical_potentials_against_the_elements_eV": {"Al": -2.6, "Ga": -0.65, "N": -0.65, "Yb": -0.79, "Si": -0.47}, "cells": [{"contact_face": "(0001)", "contact_strains_percent": [-5.5, -5.5], "area_angstrom2": 34.3, "formula": "Al16Ga20N40Si12Yb9", "electron_barrier_eV": 1.67, "hole_barrier_eV": 2.52, "interface_energy_J_per_m2": 0.16, "rough_electron_barrier_at_the_opposite_face_eV": 1.36, "k_mesh": [6, 6, 1], "largest_force_eV_per_angstrom": 0.101, "relaxation_settled": true, "thickest_mixed_layer_angstrom": 0.0, "contact_atoms": 21, "contact_atoms_over_3.6_angstrom_from_the_semiconductors": 13, "structure_from_the_learned_potential": {"lattice_angstrom": [[6.291, 0.0, 0.0], [-3.145, 5.448, 0.0], [0.106, -0.152, 36.234]], "species": ["Si", "Si", "Si", "Si", "Si", "Yb", "Yb", "Yb", "N", "N", "N", "N", "Ga", "Ga", "Ga", "Ga", "N", "N", "N", "N", "Al", "Al", "Al", "Al", "N", "N", "N", "N", "Ga", "Ga", "Ga", "Ga", "N", "N", "N", "N", "Al", "Al", "Al", "Al", "N", "N", "N", "N", "Ga", "Ga", "Ga", "Ga", "N", "N", "N", "N", "Al", "Al", "Al", "Al", "N", "N", "N", "N", "Ga", "Ga", "Ga", "Ga", "Al", "Al", "N", "N", "N", "N", "Al", "Al", "Ga", "Ga", "N", "N", "N", "N", "Ga", "Ga", "Si", "Si", "N", "N", "N", "N", "Yb", "Yb", "Yb", "Si", "Si", "Si", "Si", "Si", "Yb", "Yb", "Yb"], "cartesian_positions_angstrom": [[0.92, 0.951, -14.878], [-0.577, 2.774, -14.87], [2.588, 4.601, -14.868], [0.269, 4.983, -14.847], [3.425, 2.382, -14.863], [1.468, 2.875, -12.711], [-1.641, 4.572, -12.513], [4.701, 0.959, -12.386], [-0.013, 5.433, -10.665], [-1.571, 2.746, -10.661], [3.146, 5.442, -10.66], [1.572, 2.72, -10.392], [3.145, 1.813, -9.868], [-0.004, 1.813, -9.86], [1.571, 4.544, -9.855], [-1.571, 4.54, -9.781], [3.16, 1.807, -7.908], [-0.014, 1.807, -7.904], [1.572, 4.555, -7.901], [-1.572, 4.54, -7.873], [1.573, 2.723, -7.349], [4.718, 2.711, -7.303], [3.156, 0.007, -7.302], [6.28, 0.006, -7.301], [-0.001, 0.001, -5.423], [-1.574, 2.724, -5.425], [3.144, 0.001, -5.424], [1.572, 2.724, -5.451], [1.572, 4.536, -4.756], [3.141, 1.819, -4.756], [-1.574, 4.541, -4.752], [0.003, 1.819, -4.756], [1.573, 4.54, -2.798], [3.145, 1.816, -2.798], [-1.573, 4.54, -2.798], [0.0, 1.816, -2.798], [0.0, 0.0, -2.226], [-1.573, 2.724, -2.226], [3.145, 0.0, -2.226], [1.573, 2.724, -2.226], [0.0, 0.0, -0.334], [-1.573, 2.724, -0.334], [3.145, 0.0, -0.334], [1.573, 2.724, -0.334], [1.573, 4.54, 0.334], [3.145, 1.816, 0.334], [-1.573, 4.54, 0.334], [0.0, 1.816, 0.334], [1.573, 4.54, 2.3], [3.145, 1.816, 2.3], [-1.573, 4.54, 2.3], [0.0, 1.816, 2.3], [0.0, 0.0, 2.872], [-1.573, 2.724, 2.872], [3.145, 0.0, 2.872], [1.573, 2.724, 2.872], [0.004, 0.004, 4.779], [-1.576, 2.725, 4.78], [3.138, 0.004, 4.787], [1.572, 2.719, 4.778], [1.575, 4.539, 5.393], [3.146, 1.822, 5.423], [-1.577, 4.536, 5.422], [-0.004, 1.82, 5.413], [0.025, 5.433, 7.9], [-1.558, 2.715, 7.972], [1.579, 4.536, 7.355], [-0.008, 1.823, 7.407], [3.152, 1.828, 7.439], [-1.579, 4.527, 7.438], [1.556, 2.747, 7.934], [6.264, 0.006, 7.926], [3.058, 1.766, 10.313], [-1.582, 4.643, 10.311], [-0.049, 0.011, 9.823], [1.544, 2.764, 9.837], [-1.548, 2.708, 10.059], [0.055, 5.415, 9.782], [1.599, 4.537, 10.671], [0.15, 1.726, 10.622], [4.711, 2.73, 12.056], [3.037, 0.006, 12.782], [-1.541, 4.468, 12.27], [1.382, 4.666, 12.558], [-0.2, 1.922, 12.539], [3.234, 1.793, 12.295], [1.617, 2.643, 13.899], [5.069, 0.74, 14.42], [-1.598, 4.288, 14.742], [1.043, 0.863, 16.718], [0.409, 4.802, 16.806], [-0.474, 2.607, 16.798], [3.441, 2.144, 16.628], [2.681, 4.399, 16.791], [4.887, 0.81, 19.06], [-1.552, 4.364, 19.058], [1.592, 2.711, 19.082]]}, "structure_relaxed_in_r2scan": {"lattice_angstrom": [[6.291, 0.0, 0.0], [-3.145, 5.448, 0.0], [0.169, -0.051, 35.633]], "species": ["Si", "Si", "Si", "Si", "Si", "Yb", "Yb", "Yb", "N", "N", "N", "N", "Ga", "Ga", "Ga", "Ga", "N", "N", "N", "N", "Al", "Al", "Al", "Al", "N", "N", "N", "N", "Ga", "Ga", "Ga", "Ga", "N", "N", "N", "N", "Al", "Al", "Al", "Al", "N", "N", "N", "N", "Ga", "Ga", "Ga", "Ga", "N", "N", "N", "N", "Al", "Al", "Al", "Al", "N", "N", "N", "N", "Ga", "Ga", "Ga", "Ga", "Al", "Al", "N", "N", "N", "N", "Al", "Al", "Ga", "Ga", "N", "N", "N", "N", "Ga", "Ga", "Si", "Si", "N", "N", "N", "N", "Yb", "Yb", "Yb", "Si", "Si", "Si", "Si", "Si", "Yb", "Yb", "Yb"], "cartesian_positions_angstrom": [[0.942, 0.964, -14.659], [-0.671, 2.779, -14.612], [2.498, 4.63, -14.6], [0.132, 5.065, -14.661], [3.288, 2.326, -14.626], [1.332, 2.95, -12.64], [-1.758, 4.509, -12.492], [4.68, 0.95, -12.328], [-0.004, 5.435, -10.63], [-1.569, 2.74, -10.617], [3.148, 5.445, -10.609], [1.572, 2.726, -10.419], [3.139, 1.817, -9.875], [0.002, 1.814, -9.857], [1.575, 4.544, -9.849], [-1.558, 4.546, -9.786], [3.157, 1.81, -7.895], [-0.007, 1.811, -7.887], [1.575, 4.552, -7.882], [-1.569, 4.542, -7.867], [1.576, 2.723, -7.339], [4.719, 2.713, -7.308], [3.158, 0.008, -7.304], [6.284, 0.006, -7.304], [0.003, 0.0, -5.417], [-1.571, 2.725, -5.419], [3.147, 0.001, -5.417], [1.575, 2.724, -5.435], [1.575, 4.537, -4.758], [3.145, 1.818, -4.758], [-1.571, 4.54, -4.755], [0.004, 1.818, -4.759], [1.573, 4.54, -2.798], [3.145, 1.816, -2.798], [-1.573, 4.54, -2.798], [0.0, 1.816, -2.798], [0.0, 0.0, -2.226], [-1.573, 2.724, -2.226], [3.145, 0.0, -2.226], [1.573, 2.724, -2.226], [0.0, 0.0, -0.334], [-1.573, 2.724, -0.334], [3.145, 0.0, -0.334], [1.573, 2.724, -0.334], [1.573, 4.54, 0.334], [3.145, 1.816, 0.334], [-1.573, 4.54, 0.334], [0.0, 1.816, 0.334], [1.573, 4.54, 2.3], [3.145, 1.816, 2.3], [-1.573, 4.54, 2.3], [0.0, 1.816, 2.3], [0.0, 0.0, 2.872], [-1.573, 2.724, 2.872], [3.145, 0.0, 2.872], [1.573, 2.724, 2.872], [0.001, -0.004, 4.76], [-1.573, 2.72, 4.768], [3.146, -0.004, 4.767], [1.574, 2.72, 4.762], [1.577, 4.534, 5.424], [3.143, 1.813, 5.434], [-1.575, 4.537, 5.43], [0.004, 1.81, 5.425], [0.013, 5.428, 7.949], [-1.558, 2.711, 7.949], [1.579, 4.53, 7.379], [0.007, 1.806, 7.382], [3.141, 1.81, 7.402], [-1.575, 4.534, 7.393], [1.559, 2.727, 7.982], [6.282, -0.003, 7.975], [3.143, 1.801, 10.372], [-1.576, 4.533, 10.419], [-0.012, -0.003, 9.876], [1.552, 2.735, 9.887], [-1.54, 2.702, 9.83], [0.028, 5.411, 9.834], [1.602, 4.534, 10.656], [0.021, 1.784, 10.63], [4.674, 2.732, 12.757], [3.086, -0.001, 12.836], [-1.479, 4.457, 12.385], [1.425, 4.645, 12.599], [-0.161, 1.872, 12.577], [3.233, 1.746, 12.323], [1.614, 2.696, 13.758], [5.065, 0.782, 14.51], [-1.684, 4.473, 14.804], [1.051, 0.964, 16.727], [0.264, 5.096, 16.786], [-0.454, 2.78, 16.675], [3.459, 2.294, 16.686], [2.594, 4.529, 16.705], [4.98, 0.934, 18.85], [-1.656, 4.365, 18.845], [1.505, 2.921, 18.896]]}}], "notes_on_the_results": {"notes": ["in cell 1 the two interfaces together hold much more N than the semiconductor's formula gives, as the search could add and remove atoms; a real contact with less N to draw on could have another barrier", "the search could add or remove atoms at the chemical potentials given, as if from a reservoir, and the interface energy includes what that gained; had the two crystals been their only source, with pure elements left over or the alloy's proportions shifted, the same cells would give 1.09 J/m², or less if those elements reacted in turn", "the learned potential has this contact's own cell up to 6% from r²SCAN's, so its choice of cells, and the strain energy that the interface energy rests on, are less sure"]}, "run_times": ["structure search with the learned potential PET-MAD (97 atoms): 625 s on 16 vCPUs (AMD EPYC).", "r²SCAN relaxation in our DFT code (97 atoms): 5,139 s on 16 vCPUs (Intel Xeon).", "r²SCAN single point in our DFT code (97 atoms): 803 s on 16 vCPUs (AMD EPYC)."]}